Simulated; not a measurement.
{"series": "Br atoms through sheets with two chalcogen vacancies, one in each face and as close as they can be", "what_changes": "the sheet", "about": "These values are gathered from the members' own records, and the series may have further members that aren't given here. A pair of members is compared in the methods that have both. The methods disagree on it if two put it in opposite orders, each by more than any stated margin, and it's otherwise too close to tell if one is within that margin. Signs are counted likewise. A percentage is null where the mean size is within the margin. Agreement between methods doesn't show that they're right.", "quantities": [{"quantity": "the barrier for one neutral atom to pass through, from where it lands on the upper face (0 where it falls into the opening; a low one can hide a deep trap, as it leaves out the energy to get away), in eV", "methods_and_checks": ["Plane-wave PAW DFT in VASP 6.6.1, on a neutral, free-standing sheet. r²SCAN+rVV10 (in TaS₂ and NbS₂, rev-vdW-DF2) relaxed the minima and paths, which the learned potential PET-MAD-S 1.6 proposed, and the other functionals are single points at its structures. Energies are static, with no zero-point terms. This kind missed its only measured barrier: r²SCAN+rVV10 gives 4.2 eV for H through flat graphene, four times the 1.0 eV that one lab infers for it (Sun et al., arXiv:1912.09220), perhaps of another process. H's binding to graphene is within 3% of a value inferred from its lifetime on graphite, and Si's bond in graphene's vacancy within 4% of its imaged length. Six of seven observed sites or moments are right. The exception is H on h-BN, which is seen on B in a thin film, and here rests unbonded. Nothing is checked for the chalcogenides, or for a barrier at a defect. The search can miss a lower path or minimum. Two random cases that were searched again, harder and from another seed, gave the same within 1 meV, which is too few to say how often. The cell's size is still untested for atoms. The other functionals are at the main one's lattice constant, so part of their spread is strain. In graphene and h-BN, RPBE gains about 0.8 eV for each Å by which the sheet's bonds lengthen in all, which can be most of a low barrier, and rev-vdW-DF2 a third of that. "], "members": [{"member": "monolayer 1H-MoS₂", "note": "In r²SCAN+rVV10 the top lies 0.8 eV over the free atom, so a landed atom leaves the sheet more easily than it passes, unless leaving has as high a barrier, which wasn't calculated.", "r²SCAN+rVV10": 3.97, "HSE06+D3(BJ)": 3.49, "rev-vdW-DF2": 3.88, "RPBE+D3(0)": 4.04}, {"member": "monolayer 1H-WSe₂", "note": "In r²SCAN+rVV10 the top lies 0.5 eV over the free atom, so a landed atom leaves the sheet more easily than it passes, unless leaving has as high a barrier, which wasn't calculated. The top of the path lies at 0.45 eV from the free guest in r²SCAN+rVV10's final single points on the coarser mesh, but at 0.22 on the quicker settings, so either the softer datasets matter that much, or one of those runs is in another state.", "r²SCAN+rVV10": 3.14, "HSE06+D3(BJ)": 2.88, "rev-vdW-DF2": 3.1, "RPBE+D3(0)": 3.31}, {"member": "monolayer 1H-WS₂", "note": "In r²SCAN+rVV10 the top lies 2.1 eV over the free atom, so a landed atom leaves the sheet more easily than it passes, unless leaving has as high a barrier, which wasn't calculated. The top of the path lies at 2.05 eV from the free guest in r²SCAN+rVV10's final single points on the coarser mesh, but at 1.72 on the quicker settings, so either the softer datasets matter that much, or one of those runs is in another state.", "r²SCAN+rVV10": 4.74, "HSE06+D3(BJ)": 4.39, "rev-vdW-DF2": 4.73, "RPBE+D3(0)": 4.87}], "agreement": {"margin": 0.1, "all methods": {"on_each_member's_sign": {"agree": 3, "disagree": 0}, "on_each_pair's_order": {"agree": 3, "disagree": 0}}, "HSE06+D3(BJ) against r²SCAN+rVV10": {"on_each_member's_sign": {"agree": 3, "disagree": 0}, "on_each_pair's_order": {"agree": 3, "disagree": 0}, "mean_difference": -0.363, "mean_absolute_difference_as_percent_of_the_mean_size": 9.2, "mean_absolute_difference_in_changes_between_members_as_percent_of_their_mean_size": 13.7}, "rev-vdW-DF2 against r²SCAN+rVV10": {"on_each_member's_sign": {"agree": 3, "disagree": 0}, "on_each_pair's_order": {"agree": 3, "disagree": 0}, "mean_difference": -0.0467, "mean_absolute_difference_as_percent_of_the_mean_size": 1.2, "mean_absolute_difference_in_changes_between_members_as_percent_of_their_mean_size": 5.0}, "RPBE+D3(0) against r²SCAN+rVV10": {"on_each_member's_sign": {"agree": 3, "disagree": 0}, "on_each_pair's_order": {"agree": 3, "disagree": 0}, "mean_difference": 0.123, "mean_absolute_difference_as_percent_of_the_mean_size": 3.1, "mean_absolute_difference_in_changes_between_members_as_percent_of_their_mean_size": 6.3}}}, {"quantity": "the atom's binding energy in the deepest minimum that was found at the opening with the sheet's atoms in their places, from the free atom (positive where it binds), in eV", "methods_and_checks": ["Plane-wave PAW DFT in VASP 6.6.1, on a neutral, free-standing sheet. r²SCAN+rVV10 (in TaS₂ and NbS₂, rev-vdW-DF2) relaxed the minima and paths, which the learned potential PET-MAD-S 1.6 proposed, and the other functionals are single points at its structures. Energies are static, with no zero-point terms. This kind missed its only measured barrier: r²SCAN+rVV10 gives 4.2 eV for H through flat graphene, four times the 1.0 eV that one lab infers for it (Sun et al., arXiv:1912.09220), perhaps of another process. H's binding to graphene is within 3% of a value inferred from its lifetime on graphite, and Si's bond in graphene's vacancy within 4% of its imaged length. Six of seven observed sites or moments are right. The exception is H on h-BN, which is seen on B in a thin film, and here rests unbonded. Nothing is checked for the chalcogenides, or for a barrier at a defect. The search can miss a lower path or minimum. Two random cases that were searched again, harder and from another seed, gave the same within 1 meV, which is too few to say how often. The cell's size is still untested for atoms. The other functionals are at the main one's lattice constant, so part of their spread is strain. In graphene and h-BN, RPBE gains about 0.8 eV for each Å by which the sheet's bonds lengthen in all, which can be most of a low barrier, and rev-vdW-DF2 a third of that. "], "members": [{"member": "monolayer 1H-MoS₂", "r²SCAN+rVV10": 3.14, "HSE06+D3(BJ)": 3.7, "rev-vdW-DF2": 3.06, "RPBE+D3(0)": 2.69}, {"member": "monolayer 1H-WSe₂", "note": "The top of the path lies at 0.45 eV from the free guest in r²SCAN+rVV10's final single points on the coarser mesh, but at 0.22 on the quicker settings, so either the softer datasets matter that much, or one of those runs is in another state.", "r²SCAN+rVV10": 2.63, "HSE06+D3(BJ)": 3.1, "rev-vdW-DF2": 2.59, "RPBE+D3(0)": 2.18}, {"member": "monolayer 1H-WS₂", "note": "The top of the path lies at 2.05 eV from the free guest in r²SCAN+rVV10's final single points on the coarser mesh, but at 1.72 on the quicker settings, so either the softer datasets matter that much, or one of those runs is in another state.", "r²SCAN+rVV10": 2.65, "HSE06+D3(BJ)": 3.11, "rev-vdW-DF2": 2.62, "RPBE+D3(0)": 2.25}], "agreement": {"margin": 0.1, "all methods": {"on_each_member's_sign": {"agree": 3, "disagree": 0}, "on_each_pair's_order": {"agree": 2, "disagree": 0, "too_close_to_tell": 1}}, "HSE06+D3(BJ) against r²SCAN+rVV10": {"on_each_member's_sign": {"agree": 3, "disagree": 0}, "on_each_pair's_order": {"agree": 2, "disagree": 0, "too_close_to_tell": 1}, "mean_difference": 0.497, "mean_absolute_difference_as_percent_of_the_mean_size": 17.7, "mean_absolute_difference_in_changes_between_members_as_percent_of_their_mean_size": 19.6}, "rev-vdW-DF2 against r²SCAN+rVV10": {"on_each_member's_sign": {"agree": 3, "disagree": 0}, "on_each_pair's_order": {"agree": 2, "disagree": 0, "too_close_to_tell": 1}, "mean_difference": -0.05, "mean_absolute_difference_as_percent_of_the_mean_size": 1.8, "mean_absolute_difference_in_changes_between_members_as_percent_of_their_mean_size": 9.8}, "RPBE+D3(0) against r²SCAN+rVV10": {"on_each_member's_sign": {"agree": 3, "disagree": 0}, "on_each_pair's_order": {"agree": 2, "disagree": 0, "too_close_to_tell": 1}, "mean_difference": -0.433, "mean_absolute_difference_as_percent_of_the_mean_size": 15.4, "mean_absolute_difference_in_changes_between_members_as_percent_of_their_mean_size": 9.8}}}]}